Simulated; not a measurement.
{"formula": "YPt3B", "space_group": "P4mm", "property": "electric field gradients and quadrupole couplings", "method": {"name": "r²SCAN", "program": "dft", "known_error": "These runs use's own PAW data, which differ from the ground state's."}, "notes": ["The gradients are for atoms at rest. Vzz is the tensor's principal value of largest size. A coupling is the size of eQVzz/h, for the isotope's tabulated quadrupole moment Q (Stone, IAEA, INDC(NDS)-0833, 2021). A site's number counts its element's sites in the structure's order.", "Spin–orbit coupling is left out, which can move the gradients at and beside Pt. In our tests it moved some heavy elements' by next to nothing, and Bi's in Bi₂Se₃ by over half."], "caution": "Some of these results are doubtful; see the notes after them.", "structure": {"cell": {"a": 3.957, "c": 5.049}, "sites": [["Y", "1a", 0, 0, 0], ["Pt", "1b", 0.5, 0.5, 0.1251], ["Pt", "2c", 0.5, 0, 0.5245], ["B", "1b", 0.5, 0.5, 0.7179]], "relaxed_in": "r²SCAN", "starting_structure": "a guess, made by putting other elements into another crystal's structure, and relaxing or resizing it with learned potentials"}, "values": {"sites": {"Y": {"Vzz_1e21_V_per_m2": 2.28, "asymmetry": 0.0}, "Pt1": {"Vzz_1e21_V_per_m2": -31.7, "asymmetry": 0.0, "Vzz_axis": "along c (towards a neighbouring B)"}, "Pt2": {"Vzz_1e21_V_per_m2": 20.7, "asymmetry": 0.5, "Vzz_axis": "along c"}, "B": {"Vzz_1e21_V_per_m2": -0.8, "asymmetry": 0.0, "isotope": "11B", "quadrupole_coupling_size_MHz": 0.784, "highest_NQR_line_MHz": 0.392}}}, "ground_state": {"method": "r²SCAN", "program": "dft", "energy_above_hull_meV_per_atom": 0, "magnetic_order": "none"}, "notes_on_the_results": {"notes": ["By Löwdin's projections in the DFT code, Pt1's d orbitals hold 8.97 electrons, and dxy + dx²−y² − (dxz + dyz)/2 − dz² is +0.19, with z along the axis of Vzz; Pt2's d orbitals hold 8.92 electrons, and dxy + dx²−y² − (dxz + dyz)/2 − dz² is −0.12, with z along the axis of Vzz. These counts move charge from anions to cations, so they compare only between sites with like neighbours, and to about 0.03 electron. A positive imbalance makes Vzz more positive, but uneven p orbitals, which aren't counted, often outweigh it.", "The gradient at Pt1 and Pt2 is what is left of large parts that cancel.", "At Y and B, a coarser mesh of k-points may change the gradient by up to a quarter, or by 0.04 × 10²¹ V/m² where it is small.", "We haven't compared a gradient at Pt1 and Pt2 with measurement, so the known error doesn't cover it."]}, "run_times": {"this_property": ["r²SCAN single point with electric field gradients (5 atoms, 4,950 k-points): 33 s on 4 vCPUs (Intel Xeon).", "r²SCAN single point with electric field gradients on a coarser k-mesh as a check (5 atoms, 2,304 k-points): 16 s on 4 vCPUs (Intel Xeon).", "r²SCAN single point (5 atoms, 1,134 k-points): 14 s on 4 vCPUs (AMD EPYC).", "Together these used 4.2 vCPU-minutes."]}}